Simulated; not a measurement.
{"formula": "Mg3Pt2Sn2", "space_group": "P6_3/mmc", "property": "Mössbauer parameters", "of": {"nucleus": "119Sn"}, "method": {"name": "r²SCAN", "program": "dft", "known_error": "In our tests its isomer shifts missed 27 measured ones by 0.12 mm/s on average, and its splittings were typically a quarter off, and too large for tin(II)."}, "notes": ["The parameters are for atoms at rest. Velocities are for the γ ray of 23.87 keV. The splitting has the sign of eQVzz, for the excited level's tabulated quadrupole moment Q of −132 mb (Stone, IAEA, INDC(NDS)-0833, 2021).", "The isomer shift is against CaSnO₃ or SnO₂, from the density at the nucleus by a straight line that is fitted to the measured shifts of 27 sites. How well it ranks similar crystals hasn't been tested.", "Spin–orbit coupling is left out, which can move the gradients at and beside Pt and Sn. In our tests it moved some heavy elements' by next to nothing, and Bi's in Bi₂Se₃ by over half."], "structure": {"cell": {"a": 4.474, "c": 16.206}, "sites": [["Mg", "2c", "1/3", "2/3", 0.25], ["Mg", "4e", 0, 0, 0.1627], ["Pt", "2a", 0, 0, 0], ["Pt", "2d", "1/3", "2/3", 0.75], ["Sn", "4f", "1/3", "2/3", 0.5685]], "relaxed_in": "r²SCAN", "starting_structure": "a guess, made by putting other elements into another crystal's structure, and relaxing or resizing it with learned potentials"}, "values": {"sites": {"Sn": {"isomer_shift_mm_per_s": 1.85, "quadrupole_splitting_mm_per_s": -0.52, "Vzz_1e21_V_per_m2": 6.29, "asymmetry": 0, "Vzz_axis": "along c (towards a neighbouring Pt)"}}}, "ground_state": {"method": "r²SCAN", "program": "dft", "energy_above_hull_meV_per_atom": 68, "magnetic_order": "none"}, "notes_on_the_results": {"notes": ["By Löwdin's projections, Sn's valence shell holds 1.59 s and 3.05 p electrons, of which the p orbital along the axis of Vzz holds 0.99 electrons, and the two across it 1.03 each on average. These counts move charge from anions to cations, so they compare only between sites with like neighbours, and to about 0.03 electron. In our tests an imbalance of under 0.2 electron followed the gradient poorly. In a few test crystals an s electron was worth about +3.6 mm/s of shift, and a p electron −0.4."]}, "run_times": {"this_property": ["r²SCAN single point with electric field gradients (14 atoms, 784 k-points): 10 s on 16 vCPUs (AMD EPYC).", "r²SCAN single point with electric field gradients (14 atoms, 363 k-points): 29 s on 4 vCPUs (Intel Xeon).", "r²SCAN single point (14 atoms, 363 k-points): 47 s on 4 vCPUs (Intel Xeon).", "Together these used 7.7 vCPU-minutes."]}}